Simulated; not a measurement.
{"formula": "SrBiF7", "space_group": "P2_1/m", "property": "Seebeck coefficient against doping and temperature", "of": {"carriers": "electrons"}, "method": {"name": "Boltzmann equation at a constant relaxation time, on HSE06's bands with spin–orbit coupling, as our own script fitted them to its levels and r²SCAN's", "program": "The DFT code and BoltzTraP2 26.3.1", "known_error": "In our only tests with gaps over 1 eV in r²SCAN, on three oxides and TiCoSb, whose gaps reach 2.2 eV, it fell short of all 14 measured coefficients, typically by a third."}, "notes": ["BoltzTraP2 interpolated the bands from 100 k-points that symmetry leaves distinct, and misses further points near the edges by about 1 meV.", "Each mass is that of one parabolic band with as many electrons and the same conductivity or Seebeck coefficient.", "The values without an axis are for grains of all orientations side by side. In so low a symmetry the axes are the conductivity's principal ones, which are found anew at each doping and temperature.", "While one sign of carrier conducts, the coefficient depends on how the relaxation time changes with energy, and not on its length. The second set of values has scattering in proportion to the density of states, which in doped crystals missed measurements by more, nearly always falling short, and sometimes had the wrong sign.", "The highest power factor is sought among the dopings of 10¹⁷ to 10²¹ per cm³ that give the coefficient the carriers' own sign, and leave the Fermi level within 0.5 eV of the gap.", "Doping only moves the Fermi level in the static crystal's bands, which is crude at 10²¹ per cm³. Phonon drag and polarons are left out, and whether the crystal can be so doped or so heated isn't calculated.", "The remaining notes are on the crystal's structure and ground state.", "The gap of a halide in r²SCAN is typically 25 to 35% too narrow, by our tests."], "structure": {"cell": {"a": 4.922, "b": 7.392, "c": 6.813, "beta": 94.42}, "sites": [["Sr", "2e", 0.0373, 0.25, 0.3135], ["Bi", "2e", 0.4637, 0.25, 0.7824], ["F", "2e", 0.1445, 0.25, 0.9541], ["F", "2e", 0.5956, 0.25, 0.5014], ["F", "2e", 0.6415, 0.25, 0.068], ["F", "4f", 0.1884, 0.0728, 0.6334], ["F", "4f", 0.3121, 0.5202, 0.2051]], "relaxed_in": "r²SCAN", "starting_structure": "a guess, made by putting other elements into another crystal's structure, and relaxing or resizing it with learned potentials"}, "values": {"net_doping_per_cm3": [1e+18, 1e+19, 1e+20, 1e+21], "seebeck_coefficient_microvolt_per_K": {"300 K": [-480, -285, -115, -29], "600 K": [-573, -376, -189, -54], "900 K": [-628, -430, -238, -78]}, "seebeck_coefficient_with_scattering_by_density_of_states_microvolt_per_K": {"300 K": [-425, -232, -74, 2], "600 K": [-514, -317, -134, -1], "900 K": [-566, -368, -177, -15]}, "seebeck_coefficient_by_axis_microvolt_per_K": {"best conducting": {"300 K": [-480, -286, -116, -29], "600 K": [-574, -376, -189, -54], "900 K": [-628, -431, -238, -78]}, "second": {"300 K": [-479, -284, -115, -31], "600 K": [-574, -377, -190, -57], "900 K": [-630, -432, -240, -81]}, "third": {"300 K": [-480, -285, -115, -27], "600 K": [-572, -374, -187, -52], "900 K": [-626, -428, -236, -75]}}, "conductivity_over_relaxation_time_1e18_per_ohm_m_s": {"300 K": [0.029, 0.29, 2.7, 18], "600 K": [0.026, 0.26, 2.5, 17], "900 K": [0.023, 0.22, 2.1, 14]}, "conductivity_over_relaxation_time_by_axis_1e18_per_ohm_m_s": {"best conducting": {"300 K": [0.031, 0.31, 2.9, 20], "600 K": [0.028, 0.28, 2.7, 18], "900 K": [0.024, 0.24, 2.3, 15]}, "second": {"300 K": [0.029, 0.29, 2.7, 19], "600 K": [0.026, 0.26, 2.5, 17], "900 K": [0.022, 0.22, 2.1, 15]}, "third": {"300 K": [0.028, 0.28, 2.6, 17], "600 K": [0.025, 0.25, 2.4, 15], "900 K": [0.021, 0.21, 2.0, 13]}}, "fermi_level_above_the_conduction_band_bottom_eV": {"300 K": [-0.08, -0.02, 0.08, 0.32], "600 K": [-0.22, -0.1, 0.04, 0.3], "900 K": [-0.38, -0.2, -0.01, 0.27]}, "conductivity_mass_in_electron_masses": {"300 K": [0.96, 0.97, 1.0, 1.5], "600 K": [1.1, 1.1, 1.1, 1.7], "900 K": [1.2, 1.3, 1.3, 1.9]}, "seebeck_mass_in_electron_masses": {"300 K": [0.9, 0.9, 0.92, 0.97], "600 K": [0.93, 0.93, 0.94, 0.92], "900 K": [0.95, 0.95, 0.95, 0.9]}, "highest_power_factor_over_relaxation_time_1e10_W_per_m_K2_s": {"300 K": 3.7, "600 K": 9.4, "900 K": 14}, "doping_at_that_power_factor_per_cm3": {"300 K": 7e+19, "600 K": 2e+20, "900 K": 3e+20}, "seebeck_coefficient_at_that_power_factor_microvolt_per_K": {"300 K": -137, "600 K": -146, "900 K": -165}, "gap_of_these_bands_eV": 4.29}, "ground_state": {"method": "r²SCAN", "program": "dft", "energy_above_hull_meV_per_atom": 0, "magnetic_order": "none"}, "notes_on_the_results": {"notes": ["The bands are r²SCAN's, corrected by a fit to HSE06's own levels at 39 k-points. Near the edges the fit misses a point that is left out of it by about 4 meV, on average.", "The bands have a gap of 4.29 eV, against a gap of 2.86 eV in r²SCAN with spin–orbit coupling.", "Within 0.3 eV of their bottom, the conduction bands have minima at Γ (one valley)."]}, "run_times": {"this_property": ["r²SCAN+SOC single point with band energies, 3 runs (18 atoms, 45 k-points): from 13 s (bands at 9 k-points) to 33 s (bands at 66 k-points) on 16 vCPUs, summing to 73 s.", "Gaussian-process model of a hybrid's correction to the bands, 3 runs: 1 to 2 s each on 4 vCPUs (Intel Xeon), summing to 4 s.", "HSE06+SOC single point with band energies, 2 runs (18 atoms, 16 k-points, light settings): 80 s (bands at 12 k-points) and 2.6 min (bands at 18 k-points) on 16 vCPUs (AMD EPYC).", "BoltzTraP2, band interpolation and Boltzmann transport (18 atoms, 21 bands, 100 irreducible k-points): 6 s on 4 vCPUs (Intel Xeon).", "BoltzTraP2, band interpolation and search for valleys (18 atoms, 21 bands, 100 irreducible k-points): 2 s on 4 vCPUs (Intel Xeon).", "Together these used 83 vCPU-minutes."]}}